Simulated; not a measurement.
{"formula": "SrIrSiO6", "space_group": "P312", "property": "Bader charges", "method": {"name": "r²SCAN, with Bader's analysis of the density", "program": "our DFT code", "known_error": "In our tests on over 100 crystals, our DFT code's and VASP's mean charges of an element differed by 0.01 e in the median, and by about 0.3 e at most, in perchlorates, where our DFT code's match a calculation with all the electrons."}, "notes": ["A Bader charge is not an oxidation state: in a salt it's usually smaller, and in an alloy it also counts how the atoms share the space.", "Our own script averages the atoms' charges, and gives any maximum of the density on a bond between two like atoms of a non-metal or metalloid to those atoms.", "The values leave out spin–orbit coupling.", "The remaining notes are on the crystal's structure and ground state.", "The magnetic orders were compared without spin–orbit coupling, which is strong on Ir, and can change which is lowest.", "r²SCAN can choose the wrong magnetic order, or give one to a crystal that really has none."], "caution": "The crystal's structure or ground state is in some doubt; see the notes after the results.", "structure": {"cell": {"a": 4.951, "c": 5.405}, "sites": [["Sr", "1a", 0, 0, 0], ["Ir", "1d", "1/3", "2/3", 0.5], ["Si", "1f", "2/3", "1/3", 0.5], ["O", "6l", 0.386, 0.0212, 0.3124]], "relaxed_in": "r²SCAN", "starting_structure": "a calculated one from the Alexandria database"}, "values": {"mean_charges_e": {"Sr": 1.71, "Ir": 2.25, "Si": 3.31, "O": -1.21}, "mean_basin_volumes_Å3": {"Sr": 17.5, "Ir": 11.0, "Si": 2.5, "O": 13.9}}, "ground_state": {"method": "r²SCAN", "program": "our DFT code", "energy_above_hull_meV_per_atom": 76, "magnetic_order": "antiferromagnetic"}, "notes_on_the_results": {"notes": ["The remaining notes are on the crystal's structure and ground state.", "Without a U, the gap in r²SCAN of a compound with moments on an open d shell can be several times too narrow."]}, "run_times": {"this_property": ["Our DFT code, r²SCAN single point with Bader charges (18 atoms, 168 k-points, spin-polarised): 27 s on 16 vCPUs (AMD EPYC)."]}}